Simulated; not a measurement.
{"formula": "ZnBeSe2", "space_group": "Cm", "property": "infrared spectrum", "method": {"name": "r²SCAN, from the harmonic vibrations at Γ and the Born charges", "program": "dft", "known_error": "In our tests of r²SCAN on 200 measured infrared and Raman lines of 41 crystals, half of the frequencies were within 1.6% and nine in ten within 7%, soft ones worst, but no intensity was compared with a measurement."}, "notes": ["By symmetry, the optical modes are 14A′ + 7A″, seen in both Raman and infrared spectra.", "Only a few kinds of bond are examined in naming a mode's motion, so it may also stretch others.", "The lines are at their harmonic, transverse frequencies. Stability away from Γ wasn't calculated. Intensities are areas, averaged over directions and for a mole of the formula as it's written. A relative one has the largest as 100. Brackets give the direction of the field that is absorbed. Only the main shares of the kinetic energy are given.", "The remaining notes are on the crystal's structure and ground state.", "The gap in r²SCAN is typically 20 to 30% too narrow, by our tests."], "values": {"infrared_active_lines": 21, "strongest_line_cm-1": 427, "its_intensity_km_per_mol": 333, "total_intensity_km_per_mol": 1403, "highest_polar_longitudinal_frequency_cm-1": 532, "lines": [{"frequency_cm-1": 65, "symmetry": "A″ (∥ b)", "relative_intensity": 0, "raman_active": true, "kinetic_energy": "Zn 52%, Se 48%"}, {"frequency_cm-1": 73, "symmetry": "A′ (⊥ b)", "relative_intensity": 0, "raman_active": true, "kinetic_energy": "Se 58%, Zn 39%"}, {"frequency_cm-1": 96, "symmetry": "A″ (∥ b)", "relative_intensity": 2, "raman_active": true, "kinetic_energy": "Se 68%, Zn 27%"}, {"frequency_cm-1": 112, "symmetry": "A″ (∥ b)", "relative_intensity": 0, "raman_active": true, "kinetic_energy": "Se 88%"}, {"frequency_cm-1": 114, "symmetry": "A′ (⊥ b)", "relative_intensity": 0, "raman_active": true, "kinetic_energy": "Zn 51%, Se 47%"}, {"frequency_cm-1": 126, "symmetry": "A′ (⊥ b)", "relative_intensity": 4, "raman_active": true, "kinetic_energy": "Se 65%, Zn 29%"}, {"frequency_cm-1": 178, "symmetry": "A′ (⊥ b)", "relative_intensity": 5, "raman_active": true, "kinetic_energy": "Se 70%, Zn 29%"}, {"frequency_cm-1": 185, "symmetry": "A′ (⊥ b)", "relative_intensity": 2, "raman_active": true, "kinetic_energy": "Se 86%"}, {"frequency_cm-1": 207, "symmetry": "A′ (⊥ b)", "relative_intensity": 2, "raman_active": true, "kinetic_energy": "Se 94%"}, {"frequency_cm-1": 215, "symmetry": "A′ (⊥ b)", "relative_intensity": 7, "raman_active": true, "kinetic_energy": "Se 51%, Zn 49%"}, {"frequency_cm-1": 216, "symmetry": "A″ (∥ b)", "relative_intensity": 12, "raman_active": true, "kinetic_energy": "Se 56%, Zn 44%"}, {"frequency_cm-1": 218, "symmetry": "A″ (∥ b)", "relative_intensity": 7, "raman_active": true, "kinetic_energy": "Se 55%, Zn 45%"}, {"frequency_cm-1": 221, "symmetry": "A′ (⊥ b)", "relative_intensity": 13, "raman_active": true, "kinetic_energy": "Se 56%, Zn 44%"}, {"frequency_cm-1": 226, "symmetry": "A′ (⊥ b)", "relative_intensity": 26, "raman_active": true, "kinetic_energy": "Se 58%, Zn 42%"}, {"frequency_cm-1": 230, "symmetry": "A′ (⊥ b)", "relative_intensity": 0, "raman_active": true, "kinetic_energy": "Se 61%, Zn 39%"}, {"frequency_cm-1": 409, "symmetry": "A″ (∥ b)", "relative_intensity": 24, "raman_active": true, "kinetic_energy": "Be 92%", "motion": "stretches Be–Se"}, {"frequency_cm-1": 427, "symmetry": "A″ (∥ b)", "relative_intensity": 100, "raman_active": true, "kinetic_energy": "Be 91%", "motion": "stretches Be–Se"}, {"frequency_cm-1": 456, "symmetry": "A′ (⊥ b)", "relative_intensity": 78, "raman_active": true, "kinetic_energy": "Be 92%", "motion": "stretches Be–Se"}, {"frequency_cm-1": 484, "symmetry": "A′ (⊥ b)", "relative_intensity": 68, "raman_active": true, "kinetic_energy": "Be 95%", "motion": "stretches Be–Se"}, {"frequency_cm-1": 495, "symmetry": "A′ (⊥ b)", "relative_intensity": 48, "raman_active": true, "kinetic_energy": "Be 95%", "motion": "stretches Be–Se"}, {"frequency_cm-1": 513, "symmetry": "A′ (⊥ b)", "relative_intensity": 22, "raman_active": true, "kinetic_energy": "Be 98%", "motion": "stretches Be–Se"}]}, "structure": {"cell": {"a": 12.651, "b": 3.815, "c": 6.663, "beta": 99.62}, "sites": [["Zn", "2a", 0, 0, 0], ["Zn", "2a", 0.244, 0, 0.7361], ["Be", "2a", 0.4933, 0, 0.4861], ["Be", "2a", 0.7489, 0, 0.2486], ["Se", "2a", 0.1955, 0, 0.0757], ["Se", "2a", 0.4391, 0, 0.7872], ["Se", "2a", 0.6731, 0, 0.5305], ["Se", "2a", 0.9292, 0, 0.3205]], "relaxed_in": "r²SCAN", "starting_structure": "a calculated one from the Alexandria database"}, "ground_state": {"method": "r²SCAN", "program": "dft", "energy_above_hull_meV_per_atom": 19, "magnetic_order": "none"}, "notes_on_the_results": {"notes": ["The Born charges, as means over directions and each element's atoms, are 1.98 for Zn, 1.73 for Be and −1.85 for Se."]}, "run_times": {"this_property": ["r²SCAN DFPT Γ-point phonons, permittivity and Born charges with their ground state (8 atoms, 72 k-points, 270-point k-mesh for the density and further k-points of its own for the field's response): 67 s on 16 vCPUs (AMD EPYC)."]}}